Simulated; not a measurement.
{"formula": "YTi2CoIr", "space_group": "I4mm", "property": "magnetic ground state among collinear orders", "method": {"name": "r²SCAN", "program": "dft", "known_error": "On metals of V to Ni other than oxides and halides in our tests, it told rightly whether a magnet has a net moment or is an antiferromagnet in 82 of 96, made strong magnets' net moments 14% too large on average, and gave moments to 13 of 22 that have no magnetic order. Its competing phases and elements may have used any of our builds. Put on one zero, their energies agreed within 0.13 meV per atom in nine of ten, but about one magnetic run in fifty ended in another state."}, "notes": ["The values leave out spin–orbit coupling.", "r²SCAN puts the magnetic metals Cr, Fe and Co too low in energy beside many of their compounds, so one that has been made can seem unstable, most of all where that element is among its competing phases."], "structure": {"cell": {"a": 4.188, "c": 10.197}, "sites": [["Y", "2a", 0, 0, 0], ["Ti", "4b", 0, 0.5, 0.2494], ["Co", "2a", 0, 0, 0.6286], ["Ir", "2a", 0, 0, 0.3952]], "relaxed_in": "r²SCAN", "starting_structure": "a calculated one from the Open Quantum Materials Database"}, "values": {"magnetic_order": "none", "kind_of_order_is_decided_in_this_method": true, "net_moment_μB_per_formula_unit": 0.0}, "ground_state": {"method": "r²SCAN", "program": "dft", "energy_above_hull_meV_per_atom": 94}, "notes_on_the_results": {"notes": ["No lower state came from starting with parallel or opposed spins."]}}